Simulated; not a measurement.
{"material": "CoAl(110) on TiSi(110) (FeB structure)", "family": "metal films on silicides and a germanide", "design": {"metal": "CoAl(110)", "substrate": "TiSi(110)"}, "interface": "CoAl(110) on TiSi(110) (FeB structure)", "metal_structure": "caesium chloride", "model": "A clean film on a clean face, at 0 K. It is strained to a common cell with at least six of its atoms to a layer, and never to a smaller one or a multiple of that, even where the two lattices match, so it usually meets the face at many different sites. The work of adhesion is the work to part them, or twice the metal's surface energy if that is less. The contact angle follows from it by the Young–Dupré equation.", "method": "r²SCAN+rVV10 with PAW at 450 eV, in the DFT code. The learned potential PET-MAD searched for the face's reconstruction and the film's placing, and DFT relaxed the lowest that it found, with the ceramic's lower half held and the film's outer layers rigid. There is no dipole correction. Each material's crystal and surface energy, and an insulator's band edges, were calculated once beforehand, and aren't among this design's timed runs.", "check_against_measurements": {"summary": "No measurement of wetting was found for these crystals, so the values are unchecked. On insulating oxides and halides, the same method's changes were 0.73 J/m² off, against 0.84 for predicting none.", "properties": {}}, "warnings": ["The film is perfectly ordered, and none of its elements is let gather at a face. Its contact angle is only formal."], "work_of_adhesion_J_per_m2": 3.08, "work_to_part_J_per_m2": 3.08, "work_to_part_before_sides_relax_J_per_m2": 3.5, "work_to_part_by_PET_MAD_J_per_m2": 2.7, "given_back_as_sides_relax_J_per_m2": {"film": 0.23, "ceramic": 0.19}, "contact_angle_degrees": 81, "metal_surface_energy_J_per_m2": 2.67, "ceramic_surface_energy_mean_of_both_faces_J_per_m2": 2.13, "first_layer_above_highest_ceramic_atom_angstrom": 1.88, "first_layer_to_nearest_ceramic_atom": {"Al–Ti": {"least_angstrom": 2.63, "mean_angstrom": 2.91, "film_atoms": 10, "film_atoms_near_the_least": 7, "near_means_within_angstrom": 0.35}, "Al–Si": {"least_angstrom": 2.43, "mean_angstrom": 2.62, "film_atoms": 10, "film_atoms_near_the_least": 7, "near_means_within_angstrom": 0.35}, "Co–Ti": {"least_angstrom": 2.16, "mean_angstrom": 2.83, "film_atoms": 10, "film_atoms_near_the_least": 3, "near_means_within_angstrom": 0.35}, "Co–Si": {"least_angstrom": 2.24, "mean_angstrom": 2.57, "film_atoms": 10, "film_atoms_near_the_least": 7, "near_means_within_angstrom": 0.35}}, "in_the_top_angstrom_of_a_cell_of_the_bare_face": "2 Ti and 2 Si", "area_angstrom2": 111.1, "film_principal_strains": [0.04, -0.0485], "angle_as_laid_between_film_shortest_in_plane_bond_and_face_shortest_repeat_degrees": 0.0, "k_mesh": [5, 1, 1], "crystals": ["TiSi is indexed in Pnma, with a = 6.490 Å, b = 3.627 Å, c = 4.982 Å, as DFT relaxed it. It started from the Materials Project's entry mp-7092, which PET-MAD relaxed first.", "CoAl is indexed in Pm-3m, with a = 2.818 Å, as DFT relaxed it. It started from the Materials Project's entry mp-284, which PET-MAD relaxed first."], "structure_relaxed_by_PET_MAD": {"cell_angstrom": [[0.0, 4.982, 0.0], [-22.306, 0.0, 0.0], [0.0, 0.0, 27.38]], "elements": ["Ti", "Ti", "Ti", "Si", "Si", "Si", "Si", "Si", "Si", "Ti", "Ti", "Ti", "Ti", "Ti", "Ti", "Si", "Si", "Si", "Si", "Si", "Si", "Ti", "Ti", "Ti", "Ti", "Ti", "Ti", "Si", "Si", "Si", "Si", "Si", "Si", "Ti", "Ti", "Ti", "Ti", "Ti", "Ti", "Si", "Si", "Si", "Si", "Si", "Si", "Ti", "Ti", "Ti", "Ti", "Ti", "Ti", "Si", "Si", "Si", "Si", "Si", "Si", "Ti", "Ti", "Ti", "Ti", "Ti", "Ti", "Si", "Si", "Si", "Si", "Si", "Si", "Ti", "Ti", "Ti", "Al", "Al", "Al", "Al", "Al", "Al", "Al", "Al", "Al", "Al", "Co", "Co", "Co", "Co", "Co", "Co", "Co", "Co", "Co", "Co", "Al", "Al", "Al", "Al", "Al", "Al", "Al", "Al", "Al", "Al", "Co", "Co", "Co", "Co", "Co", "Co", "Co", "Co", "Co", "Co", "Al", "Al", "Al", "Al", "Al", "Al", "Al", "Al", "Al", "Al", "Co", "Co", "Co", "Co", "Co", "Co", "Co", "Co", "Co", "Co", "Al", "Al", "Al", "Al", "Al", "Al", "Al", "Al", "Al", "Al", "Co", "Co", "Co", "Co", "Co", "Co", "Co", "Co", "Co", "Co"], "positions_angstrom": [[-4.183, 0.537, 5.5], [-11.619, 0.537, 5.5], [-19.054, 0.537, 5.5], [-3.343, 3.033, 5.557], [-10.778, 3.033, 5.557], [-18.213, 3.033, 5.557], [-6.635, 0.743, 5.789], [-14.07, 0.743, 5.789], [-21.506, 0.743, 5.789], [-5.826, 3.125, 6.436], [-13.261, 3.125, 6.436], [-20.697, 3.125, 6.436], [-1.314, 1.878, 6.877], [-8.749, 1.878, 6.877], [-16.184, 1.878, 6.877], [-0.588, 4.31, 7.066], [-8.023, 4.31, 7.066], [-15.458, 4.31, 7.066], [-3.753, 1.825, 7.554], [-11.188, 1.825, 7.554], [-18.623, 1.825, 7.554], [-3.01, 4.371, 7.901], [-10.446, 4.371, 7.901], [-17.881, 4.371, 7.901], [-5.887, 0.645, 8.375], [-13.323, 0.645, 8.375], [-20.758, 0.645, 8.375], [-5.128, 3.234, 8.849], [-12.563, 3.234, 8.849], [-19.999, 3.234, 8.849], [-0.9, 0.722, 9.093], [-8.335, 0.722, 9.093], [-15.77, 0.722, 9.093], [-0.153, 3.131, 9.51], [-7.588, 3.131, 9.51], [-15.023, 3.131, 9.51], [-2.997, 1.86, 10.053], [-10.434, 1.877, 10.011], [-17.858, 1.895, 10.024], [-2.274, 4.297, 10.45], [-9.725, 4.31, 10.39], [-17.14, 4.318, 10.434], [-5.449, 1.734, 10.674], [-12.87, 1.742, 10.683], [-20.311, 1.762, 10.674], [-4.71, 4.326, 11.193], [-12.14, 4.335, 11.177], [-19.553, 4.382, 11.198], [-0.16, 0.648, 11.525], [-7.586, 0.611, 11.509], [-15.003, 0.604, 11.505], [-6.886, 3.127, 11.916], [-14.307, 3.135, 11.923], [-21.733, 3.189, 11.886], [-2.54, 0.714, 12.465], [-9.967, 0.734, 12.357], [-17.375, 0.806, 12.377], [-1.83, 3.147, 12.765], [-9.311, 3.169, 12.619], [-16.725, 3.256, 12.79], [-4.814, 1.79, 13.155], [-12.179, 1.88, 13.191], [-19.5, 2.076, 13.103], [-3.94, 4.246, 13.766], [-11.282, 4.37, 13.758], [-18.79, 4.603, 13.848], [-7.538, 1.886, 13.93], [-14.885, 1.75, 13.827], [-22.117, 1.835, 13.857], [-6.437, 4.396, 13.929], [-13.794, 4.368, 13.962], [-21.302, 4.371, 13.948], [-15.869, 4.939, 15.798], [-35.865, 6.395, 15.913], [-18.011, 3.259, 15.791], [-22.605, 5.452, 15.982], [-20.341, 6.879, 15.842], [-24.753, 3.937, 15.807], [-29.198, 5.897, 16.071], [-27.024, 7.48, 15.886], [-31.465, 4.467, 15.686], [-33.644, 7.842, 15.845], [-18.148, 5.816, 15.783], [-15.78, 7.442, 15.78], [-20.24, 4.363, 15.924], [-24.829, 6.462, 15.801], [-22.578, 7.976, 15.785], [-27.01, 4.996, 15.801], [-31.365, 6.942, 15.769], [-29.266, 3.41, 15.915], [-33.722, 5.387, 15.793], [-35.895, 3.869, 16.074], [-16.945, 6.619, 17.814], [-14.742, 3.116, 17.922], [-19.156, 5.145, 17.896], [-23.661, 7.153, 17.847], [-21.42, 3.636, 17.871], [-25.87, 5.677, 17.853], [-30.351, 7.623, 17.9], [-28.093, 4.164, 17.885], [-32.55, 6.147, 17.814], [-34.753, 4.661, 17.919], [-16.95, 4.134, 17.847], [-14.716, 5.621, 17.892], [-19.174, 7.622, 17.88], [-23.661, 4.647, 17.905], [-21.403, 6.138, 17.903], [-25.876, 3.196, 17.884], [-30.353, 5.12, 17.909], [-28.087, 6.664, 17.937], [-32.545, 3.663, 17.842], [-34.773, 7.132, 17.913], [-15.83, 4.892, 19.887], [-35.905, 6.387, 19.887], [-18.06, 3.398, 19.887], [-22.522, 5.39, 19.887], [-20.291, 6.885, 19.887], [-24.752, 3.896, 19.887], [-29.213, 5.889, 19.887], [-26.983, 7.383, 19.887], [-31.444, 4.394, 19.887], [-33.674, 7.881, 19.887], [-18.06, 5.889, 19.887], [-15.83, 7.383, 19.887], [-20.291, 4.394, 19.887], [-24.752, 6.387, 19.887], [-22.522, 7.881, 19.887], [-26.983, 4.892, 19.887], [-31.444, 6.885, 19.887], [-29.213, 3.398, 19.887], [-33.675, 5.39, 19.887], [-35.905, 3.896, 19.887], [-16.945, 6.636, 21.88], [-14.715, 3.149, 21.88], [-19.176, 5.141, 21.88], [-23.637, 7.134, 21.88], [-21.406, 3.647, 21.88], [-25.868, 5.64, 21.88], [-30.329, 7.632, 21.88], [-28.098, 4.145, 21.88], [-32.559, 6.138, 21.88], [-34.79, 4.643, 21.88], [-16.945, 4.145, 21.88], [-14.714, 5.64, 21.88], [-19.176, 7.632, 21.88], [-23.637, 4.643, 21.88], [-21.406, 6.138, 21.88], [-25.868, 3.149, 21.88], [-30.329, 5.141, 21.88], [-28.098, 6.636, 21.88], [-32.559, 3.647, 21.88], [-34.79, 7.134, 21.88]]}, "structure_relaxed_by_DFT": {"cell_angstrom": [[0.0, 4.982, 0.0], [-22.306, 0.0, 0.0], [0.0, 0.0, 27.38]], "elements": ["Ti", "Ti", "Ti", "Si", "Si", "Si", "Si", "Si", "Si", "Ti", "Ti", "Ti", "Ti", "Ti", "Ti", "Si", "Si", "Si", "Si", "Si", "Si", "Ti", "Ti", "Ti", "Ti", "Ti", "Ti", "Si", "Si", "Si", "Si", "Si", "Si", "Ti", "Ti", "Ti", "Ti", "Ti", "Ti", "Si", "Si", "Si", "Si", "Si", "Si", "Ti", "Ti", "Ti", "Ti", "Ti", "Ti", "Si", "Si", "Si", "Si", "Si", "Si", "Ti", "Ti", "Ti", "Ti", "Ti", "Ti", "Si", "Si", "Si", "Si", "Si", "Si", "Ti", "Ti", "Ti", "Al", "Al", "Al", "Al", "Al", "Al", "Al", "Al", "Al", "Al", "Co", "Co", "Co", "Co", "Co", "Co", "Co", "Co", "Co", "Co", "Al", "Al", "Al", "Al", "Al", "Al", "Al", "Al", "Al", "Al", "Co", "Co", "Co", "Co", "Co", "Co", "Co", "Co", "Co", "Co", "Al", "Al", "Al", "Al", "Al", "Al", "Al", "Al", "Al", "Al", "Co", "Co", "Co", "Co", "Co", "Co", "Co", "Co", "Co", "Co", "Al", "Al", "Al", "Al", "Al", "Al", "Al", "Al", "Al", "Al", "Co", "Co", "Co", "Co", "Co", "Co", "Co", "Co", "Co", "Co"], "positions_angstrom": [[-4.183, 0.537, 5.5], [-11.619, 0.537, 5.5], [-19.054, 0.537, 5.5], [-3.343, 3.033, 5.557], [-10.778, 3.033, 5.557], [-18.213, 3.033, 5.557], [-6.635, 0.743, 5.789], [-14.07, 0.743, 5.789], [-21.506, 0.743, 5.789], [-5.826, 3.125, 6.436], [-13.261, 3.125, 6.436], [-20.697, 3.125, 6.436], [-1.314, 1.878, 6.877], [-8.749, 1.878, 6.877], [-16.184, 1.878, 6.877], [-0.588, 4.31, 7.066], [-8.023, 4.31, 7.066], [-15.458, 4.31, 7.066], [-3.753, 1.825, 7.554], [-11.188, 1.825, 7.554], [-18.623, 1.825, 7.554], [-3.01, 4.371, 7.901], [-10.446, 4.371, 7.901], [-17.881, 4.371, 7.901], [-5.887, 0.645, 8.375], [-13.323, 0.645, 8.375], [-20.758, 0.645, 8.375], [-5.128, 3.234, 8.849], [-12.563, 3.234, 8.849], [-19.999, 3.234, 8.849], [-0.9, 0.722, 9.093], [-8.335, 0.722, 9.093], [-15.77, 0.722, 9.093], [-0.153, 3.131, 9.51], [-7.588, 3.131, 9.51], [-15.023, 3.131, 9.51], [-3.007, 1.851, 10.031], [-10.446, 1.87, 9.995], [-17.867, 1.891, 10.004], [-2.265, 4.289, 10.444], [-9.723, 4.306, 10.394], [-17.135, 4.313, 10.437], [-5.464, 1.723, 10.668], [-12.892, 1.747, 10.675], [-20.322, 1.761, 10.669], [-4.716, 4.316, 11.187], [-12.165, 4.343, 11.173], [-19.571, 4.379, 11.193], [-0.175, 0.646, 11.523], [-7.599, 0.593, 11.521], [-15.02, 0.602, 11.519], [-6.885, 3.107, 11.916], [-14.327, 3.128, 11.924], [-21.747, 3.184, 11.873], [-2.556, 0.703, 12.444], [-9.984, 0.748, 12.354], [-17.402, 0.813, 12.349], [-1.836, 3.126, 12.747], [-9.32, 3.167, 12.608], [-16.749, 3.254, 12.802], [-4.846, 1.763, 13.142], [-12.206, 1.883, 13.168], [-19.523, 2.088, 13.087], [-3.932, 4.204, 13.751], [-11.284, 4.363, 13.735], [-18.81, 4.605, 13.822], [-7.593, 1.834, 13.895], [-14.91, 1.737, 13.81], [-22.135, 1.817, 13.838], [-6.429, 4.369, 13.932], [-13.798, 4.361, 13.948], [-21.318, 4.352, 13.942], [-15.859, 4.937, 15.777], [-35.859, 6.401, 15.876], [-18.004, 3.256, 15.745], [-22.607, 5.453, 15.952], [-20.338, 6.886, 15.807], [-24.759, 3.927, 15.784], [-29.186, 5.908, 16.036], [-27.039, 7.489, 15.837], [-31.474, 4.491, 15.676], [-33.642, 7.838, 15.804], [-18.14, 5.82, 15.74], [-15.775, 7.448, 15.743], [-20.241, 4.388, 15.891], [-24.831, 6.446, 15.806], [-22.586, 7.97, 15.76], [-27.0, 5.001, 15.778], [-31.357, 6.968, 15.761], [-29.296, 3.43, 15.885], [-33.722, 5.388, 15.778], [-35.889, 3.89, 16.046], [-16.939, 6.615, 17.783], [-14.735, 3.114, 17.89], [-19.146, 5.14, 17.865], [-23.657, 7.149, 17.827], [-21.412, 3.632, 17.844], [-25.871, 5.678, 17.832], [-30.344, 7.622, 17.883], [-28.09, 4.163, 17.858], [-32.546, 6.149, 17.789], [-34.744, 4.655, 17.896], [-16.945, 4.128, 17.806], [-14.708, 5.618, 17.85], [-19.164, 7.617, 17.836], [-23.66, 4.646, 17.866], [-21.392, 6.132, 17.856], [-25.875, 3.194, 17.837], [-30.349, 5.117, 17.87], [-28.082, 6.662, 17.897], [-32.54, 3.661, 17.804], [-34.766, 7.125, 17.873], [-15.825, 4.89, 19.86], [-35.9, 6.384, 19.86], [-18.055, 3.395, 19.86], [-22.516, 5.388, 19.86], [-20.286, 6.883, 19.86], [-24.747, 3.894, 19.86], [-29.208, 5.886, 19.86], [-26.978, 7.381, 19.86], [-31.439, 4.392, 19.86], [-33.669, 7.879, 19.86], [-18.055, 5.886, 19.86], [-15.825, 7.381, 19.86], [-20.286, 4.392, 19.86], [-24.747, 6.384, 19.86], [-22.516, 7.879, 19.86], [-26.978, 4.89, 19.86], [-31.439, 6.883, 19.86], [-29.208, 3.395, 19.86], [-33.669, 5.388, 19.86], [-35.9, 3.894, 19.86], [-16.94, 6.634, 21.852], [-14.709, 3.146, 21.852], [-19.17, 5.139, 21.852], [-23.632, 7.132, 21.852], [-21.401, 3.644, 21.852], [-25.862, 5.637, 21.852], [-30.324, 7.63, 21.852], [-28.093, 4.143, 21.852], [-32.554, 6.135, 21.852], [-34.785, 4.641, 21.852], [-16.94, 4.143, 21.852], [-14.709, 5.637, 21.852], [-19.17, 7.63, 21.852], [-23.632, 4.641, 21.852], [-21.401, 6.135, 21.852], [-25.862, 3.146, 21.852], [-30.324, 5.139, 21.852], [-28.093, 6.634, 21.852], [-32.554, 3.644, 21.852], [-34.785, 7.132, 21.852]]}, "run_times": ["search of a film's placings with PET-MAD (152 atoms): 103 s on 16 vCPUs (Intel Xeon).", "r²SCAN+rVV10 relaxation of a slab, 5 runs (72 to 152 atoms): 43 to 170 s each on 16 vCPUs (AMD EPYC)."]}